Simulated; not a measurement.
{"film": "amorphous InGaZnO₄", "defect": "two H in an oxygen vacancy", "method": "Plane-wave PAW DFT in VASP 6.6.1, with the potentials In_d, Ga_d_GW, Zn, O and H, at 450 eV, in a periodic amorphous cell of about 72 metal atoms, made self-consistent at the one k-point (¼, ¼, ¼). Each run begins with a rough one in PBEsol, which in a charged cell gives a BRMIX warning, as it starts from neutral atoms. Every run is a single point at a structure that r²SCAN relaxed in our DFT code, in a cell that a learned potential had quenched. A defect's structure is a minimum from a search about one site. It needn't be the lowest there, nor its charge the stable one. The cell has one defect for about 100 O, and a uniform background cancels any charge. Its O are matched to the perfect film's by the least movement, which also names any vacant site, and a distance from the defect is from the nearest of that site and its H. r²SCAN and LAK are meta-GGAs, and HSE06 is a screened hybrid. A quadrupole coupling, as NMR sees it, is C_Q = eQV_zz/h, where V_zz is the largest principal value in size of the electric field gradient at the nucleus, with the atoms at rest and no spin. η is that tensor's asymmetry, from 0 to 1, and near 1 the sign of C_Q means little. Q is 2.85783 for ²H, −25.58 for ¹⁷O, 772 for ¹¹⁵In, 107 for ⁷¹Ga and 122 for ⁶⁷Zn, in mb (Pyykkö, Mol. Phys. 116, 1328, 2018), the last good to 8%. The cores are frozen, so their polarisation is left out. The atoms described are any H, any hydroxyl's O, the nearest metal to any H on metal and, where electrons are trapped, the nearby metal or pair of metals whose spheres gain most s electrons in r²SCAN. Beside an H, those must also match the metals that hold the electrons in our DFT code. If that leaves no O or no metal, the most changed one is added, which is that within 4 Å whose 1s level the defect moves most, up or down. In, Ga and Zn count as bonded to O within 2.65, 2.35 and 2.5 Å, and to H within 2.45, 2.2 and 2.25, and H to O within 1.3.", "film's_making": "The film is modelled by 8 cubic, periodic and stoichiometric cells of 168 atoms, with no surface and no hydrogen of their own. A learned potential cooled each from a melt, at 10 K/ps from 1,900 to 700 K, at no pressure. r²SCAN relaxed the cells to zero pressure, though a cube keeps a shear stress of about 1 GPa, and aged them: it put a vacancy (neutral, and +2) or a proton at each O, or a hydride beside each metal atom, relaxed, undid that and relaxed again, and kept any form that was over 0.04 eV lower with no O–O or metal–metal bond. A wider search can still find lower ones. A sputtered or ALD film isn't made so, and its structure may differ.", "known_errors": "Against PySCF's r²SCAN with all electrons in 11 small molecules, the gradients at In, Ga and Zn were on average 10 to 12% too small with the usual potentials, and 2 to 4% with semicore ones, which free the next s and p shells. With either they were about 4% too small at O, and 3% too large at H. In four cells of amorphous InGaZnO₄, semicore potentials raised In's by 10%, Ga's by 9% and Zn's by 4%. No value here is corrected for that. In five defects' cells with the usual potentials, a cutoff of 600 eV or four k-points moved an element's in r²SCAN by under 1% on average. No larger cell was tried, and no second code has repeated a film.", "lab_check": "Against seven measured couplings of Zn, Ga and O in crystalline oxides and hydroxides, r²SCAN's median miss was 20%, which misses our bar of 15%, LAK's 20% and HSE06's 18%. r²SCAN's were 20 to 26% too small at three Ga, 43% at the one Zn, and up to 17% too large at three O. With semicore potentials, which we tried afterwards, its median miss was 18%. We found none at In or H, or in a film.", "series": "Quadrupole couplings: pairs of H in oxygen vacancies in amorphous InGaZnO₄", "cell": {"name": "cell 4, site 162", "atoms_with_no_defect": "In24 Ga24 Zn24 O96", "side_Å": 12.96, "film's_density_g/cm³": 5.84}, "charge": "0", "hydrogen_is": "two H on metals", "metals_about_the_vacant_site_in_the_perfect_film": "InGaZn", "atoms_within_4_Å_of_the_defect_or_described_below,_by_their_numbers_in_this_cell,_xyz_in_Å": "the vacant site: -3.33 -1.74 0.22; H 167: 0.00 0.00 0.00; H 168: -3.59 -1.96 0.04; Ga 26: -4.72 -1.81 -1.07; In 12: -0.32 -1.42 1.02; In 19: 1.71 1.25 -0.50; Zn 56: -2.81 -3.93 0.53; O 78: -1.79 -2.81 1.71; Zn 57: -1.15 1.60 1.40; O 160: 0.13 2.43 0.23; In 6: -3.45 -0.37 2.29; O 128: -2.34 -3.67 -1.54; O 112: -4.35 -0.20 -1.87; O 159: -2.92 0.90 0.60; O 101: 0.01 -2.61 -0.72; O 74: -1.31 -0.10 2.40; O 148: -5.43 -3.36 1.53; Ga 27: -2.78 0.53 -1.24; O 95: -1.64 -0.50 -2.26; O 93: 2.50 -0.60 -1.22; O 79: -6.47 -1.76 -0.43; O 86: -5.00 -3.10 -2.37; O 152: 1.02 1.36 -2.49; O 94: 2.47 0.90 1.52; Ga 28: -1.23 -2.26 -2.03; O 157: -5.55 -0.37 1.96; O 129: 1.14 -1.73 2.53; O 98: -4.20 -5.23 -0.02; Ga 41: 6.33 -1.89 1.55; O 119: -3.69 -1.97 3.66; In 22: 1.80 -0.43 -3.24; Ga 46: -2.04 -3.09 3.52; Zn 50: 1.63 -3.42 -0.30; In 11: -4.11 -4.96 -2.27; Ga 29: -0.49 3.82 -0.79; Zn 63: 3.05 -0.82 2.35; O 114: -2.81 2.35 -1.48; Zn 58: 6.15 -3.35 -1.79; Zn 71: -0.23 -0.66 3.91", "about_this_form": ["The film doesn't go back once this defect is undone, so its changes include a lasting rearrangement."], "nuclei": [{"nucleus": "²H of atom 167", "is": "an H on metal", "neighbours_(and_how_many_O_each_metal_has)": "In at 1.78 Å (4 O), In at 2.17 Å (5 O); nearest O at 2.44 and 2.71 Å", "C_Q_MHz": {"r²SCAN": 0.058, "LAK": 0.06, "HSE06": 0.058}, "η": {"r²SCAN": 0.11, "LAK": 0.11, "HSE06": 0.12}}, {"nucleus": "²H of atom 168", "is": "an H on metal", "neighbours_(and_how_many_O_each_metal_has)": "Ga at 1.59 Å (3 O), Zn at 2.18 Å (4 O); nearest O at 2.60 and 2.64 Å", "C_Q_MHz": {"r²SCAN": 0.068, "LAK": 0.071, "HSE06": 0.069}, "η": {"r²SCAN": 0.16, "LAK": 0.16, "HSE06": 0.17}}, {"nucleus": "¹⁷O of atom 74", "is": "the most changed O within 4 Å", "neighbours_(and_how_many_O_each_metal_has)": "Zn at 1.94 Å (4 O), Zn at 1.97 Å (4 O), In at 2.16 Å (4 O), In at 2.16 Å (5 O)", "from_the_defect_Å": 2.74, "in_the_perfect_film": "Zn at 1.98 Å (4 O), Zn at 2.00 Å (4 O), In at 2.10 Å (5 O), In at 2.20 Å (6 O)", "moved_from_there_Å": 0.41, "in_the_perfect_film_in_r²SCAN": {"C_Q_MHz": -1.96, "η": 0.67}, "C_Q_MHz": {"r²SCAN": 1.75, "LAK": 1.66, "HSE06": 1.79}, "η": {"r²SCAN": 0.66, "LAK": 0.71, "HSE06": 0.72}}, {"nucleus": "¹¹⁵In of atom 12", "is": "the nearest metal to an H on metal", "neighbours": "O at 2.13, 2.13, 2.14 and 2.16 Å; H at 1.78 Å; nearest metal Zn at 2.99 Å", "from_the_defect_Å": 1.78, "in_the_perfect_film": "O at 2.01, 2.10, 2.16, 2.18 and 2.36 Å; nearest metal Ga at 2.97 Å", "moved_from_there_Å": 0.63, "in_the_perfect_film_in_r²SCAN": {"C_Q_MHz": -253, "η": 0.28}, "C_Q_MHz": {"r²SCAN": 272, "LAK": 269, "HSE06": 284}, "η": {"r²SCAN": 0.69, "LAK": 0.71, "HSE06": 0.69}}, {"nucleus": "⁷¹Ga of atom 26", "is": "the nearest metal to an H on metal", "neighbours": "O at 1.84, 1.85 and 1.87 Å; H at 1.59 Å; nearest metal Zn at 2.69 Å", "from_the_defect_Å": 1.59, "in_the_perfect_film": "O at 1.81, 1.85, 1.86 and 1.87 Å; nearest metal Zn at 2.71 Å", "moved_from_there_Å": 0.11, "in_the_perfect_film_in_r²SCAN": {"C_Q_MHz": -12.4, "η": 0.58}, "C_Q_MHz": {"r²SCAN": -14.2, "LAK": -14.1, "HSE06": -14.5}, "η": {"r²SCAN": 0.72, "LAK": 0.69, "HSE06": 0.69}}], "other_atoms_within_4_Å": {"columns": "the atom (and its neighbours), its distance from the defect in Å, C_Q in MHz in the perfect film in r²SCAN, the same here in r²SCAN, LAK and HSE06, and η here in r²SCAN", "rows": ["In 19 (5 O and 1 H, was 5 O) 2.17 107 202 202 215 0.30", "Zn 56 (4 O and 1 H, was 5 O) 2.18 -23.8 -29.6 -30.1 -31.0 0.22", "O 78 (InGaZn, was InGaZn2) 2.40 2.26 5.31 4.99 5.47 0.20", "Zn 57 (4 O) 2.41 16.7 -23.1 -23.5 -24.1 0.58", "O 160 (InGaZn) 2.44 4.38 4.93 4.57 5.15 0.45", "In 6 (5 O, was 6 O) 2.49 131 253 252 268 0.42", "O 128 (InGa2Zn) 2.64 2.96 2.80 2.68 2.91 0.78", "O 112 (InGa2) 2.70 5.23 5.15 4.76 5.36 0.09", "O 159 (InGa2Zn) 2.70 -2.45 3.11 3.01 3.19 0.78", "O 101 (InGaZn) 2.71 4.89 5.95 5.62 6.12 0.62", "O 148 (InGa2, was InGa2Zn) 2.75 -2.04 3.40 3.26 3.48 0.69", "Ga 27 (4 O) 2.75 -19.3 -17.2 -17.2 -18.0 0.57", "O 95 (Ga2Zn) 2.83 6.09 6.06 5.70 6.21 0.32", "O 93 (In3) 2.85 4.75 3.96 3.61 4.20 0.36", "O 79 (InGa2Zn) 2.92 3.52 3.36 3.14 3.53 0.90", "O 86 (InGaZn) 3.01 -3.99 -3.46 -3.27 -3.62 0.73", "O 152 (In3) 3.02 4.75 4.80 4.31 5.13 0.53", "O 94 (InGaZn) 3.04 5.27 5.26 4.86 5.50 0.16", "Ga 28 (4 O) 3.12 20.0 16.8 16.8 17.6 0.57", "O 157 (In2Ga) 3.14 5.27 5.77 5.39 6.03 0.32", "O 129 (InGaZn2) 3.28 1.52 1.06 0.93 1.20 0.58", "O 98 (In2GaZn) 3.33 0.80 0.69 0.67 0.67 0.38", "Ga 41 (5 O) 3.39 9.1 -17.9 -18.2 -18.9 0.14", "O 119 (In3Ga) 3.47 -1.73 -2.29 -2.16 -2.38 0.93", "In 22 (5 O) 3.73 250 236 234 252 0.54", "Ga 46 (4 O) 3.79 26.3 30.8 31.3 32.1 0.28", "Zn 50 (3 O, was 4 O) 3.80 -25.4 55.6 56.4 56.3 0.43", "In 11 (6 O) 3.82 -109 -118 -116 -124 0.37", "Ga 29 (4 O) 3.93 14.6 -17.9 -17.9 -18.7 0.77", "Zn 63 (4 O) 3.94 -19.2 -16.1 -16.2 -16.6 0.96", "O 114 (InGa2) 3.95 2.82 4.23 3.99 4.40 0.12", "Zn 58 (4 O) 3.95 27.3 27.1 27.6 27.6 0.41", "Zn 71 (4 O) 3.97 -21.6 22.6 23.0 23.1 0.66"]}, "run_times": ["r²SCAN ground state, with core levels and field gradients, in VASP, 2 runs (168 to 169 atoms): 588 to 1,881 s each on 16 vCPUs (Intel Xeon).", "LAK ground state, with core levels and field gradients, in VASP (169 atoms): 853 s on 16 vCPUs (Intel Xeon).", "HSE06 ground state, with core levels and field gradients, in VASP (169 atoms): 3,458 s on 16 vCPUs (AMD EPYC)."]}